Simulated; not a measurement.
{"formula": "C4H2CsN3O4", "space_group": "P2_1/c", "property": "band gap", "method": {"name": "HSE06, without phonons or spin–orbit coupling, but for the values that name the coupling", "program": "dft", "known_error": "In our tests on crystals other than halides to which it gave 4 to 6 eV, HSE06 missed 14 measured band gaps by 0.4 eV on average, nearly always too narrow, and 28 edges of absorption by as much, either way."}, "notes": ["HSE06's band edges were sought on its k-mesh, at points where the ground state's bands lie at or near their edges, and where its own levels pointed to a narrower gap. So a place that symmetry doesn't fix is usually taken from those bands, and is only rough.", "Coordinates of k are in the reciprocal axes of the conventional cell."], "caution": "The crystal's structure or ground state is in some doubt; see the notes after the results.", "structure": {"cell": {"a": 8.263, "b": 10.461, "c": 7.874, "beta": 95.53}, "sites": [["Cs", "4e", 0.1551, 0.1503, 0.3985], ["C", "4e", 0.1898, 0.505, 0.4324], ["C", "4e", 0.2362, 0.6374, 0.4802], ["C", "4e", 0.3595, 0.6843, 0.5966], ["C", "4e", 0.4863, 0.6251, 0.72], ["O", "4e", 0.0867, 0.0199, 0.8155], ["O", "4e", 0.2653, 0.0859, 0.0243], ["O", "4e", 0.4165, 0.1971, 0.699], ["O", "4e", 0.481, 0.5029, 0.7319], ["N", "4e", 0.1538, 0.7383, 0.4063], ["N", "4e", 0.2187, 0.6563, 0.9708], ["N", "4e", 0.3424, 0.6884, 0.0842], ["H", "4e", 0.4088, 0.6175, 0.1515], ["H", "4e", 0.3579, 0.0507, 0.112]], "relaxed_in": "r²SCAN+rVV10", "starting_structure": "a measured one from the Crystallography Open Database"}, "values": {"band_gap_eV": 4.96, "gap_type": "indirect", "valence_top_at": "near k = (0.18, 0, −0.2)", "conduction_bottom_at": "zone-boundary point k = (0.5, 0, 0)", "least_direct_gap_eV": 5.0, "least_direct_gap_at": "zone-boundary point k = (0.5, 0, 0)", "band_gap_with_spin_orbit_eV": 4.96}, "ground_state": {"method": "r²SCAN+rVV10", "program": "dft", "energy_above_hull_meV_per_atom": 174, "band_gap_eV": 3.7, "magnetic_order": "none"}, "notes_on_the_results": {"notes": ["Spin–orbit coupling doesn't change the gap in r²SCAN on this structure, and so is taken not to change HSE06's.", "The remaining notes are on the crystal's structure and ground state.", "Its volume ends 6% smaller than in the measured structure from which it began."]}, "run_times": {"this_property": ["HSE06 single point with band energies (56 atoms, 8 k-points, bands at 5 k-points): 30 s on 32 vCPUs (AMD EPYC).", "r²SCAN single point, 2 runs (56 atoms): 9 s (16 k-points) and 14 s (60 k-points) on 16 vCPUs (AMD EPYC).", "r²SCAN single point with band energies, 3 runs (56 atoms, 16 k-points): from 11 s (bands at 10 k-points) to 38 s (bands at 69 k-points) on 16 vCPUs (AMD EPYC), summing to 69 s.", "r²SCAN+SOC single point with band energies (56 atoms, 16 k-points, with a search for the band edges over many further k-points): 35 s on 16 vCPUs (AMD EPYC).", "Together these used 50 vCPU-minutes.", "Of these, the runs added for a study of the band edges with spin–orbit coupling (methods run: r²SCAN, r²SCAN+SOC) used 34 vCPU-minutes.", "A calculation may also rest on runs that weren't added for it."]}}